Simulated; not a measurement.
{"fragment": "Al(CH3)3Cl", "formula": "AlC3H9Cl", "face": "Rh(100)", "about": "Part of a network of reactions for the thermal atomic layer deposition of Rh on itself. The slab was cut from the crystal at rev-vdW-DF2's lattice (a = 3.811 Å), and is 7.6 Å thick, with its lowest 60% of atoms held. In rev-vdW-DF2 its surface energy is 14% above that of the lowest face that was tried, (111). In rev-vdW-DF2's tests of this slab with Cl, CO and an adatom, a finer k-mesh than the energies' moved an energy of adsorption by up to 0.01 eV (0.6%), a wider cell (where the site was the same) by 0.007 eV (0.4%), and more held layers by 0.02 eV (1.1%), where the percentages are of those energies' mean size.", "method": "Plane-wave PAW DFT. rev-vdW-DF2 made the structures and vibrations, from starts that learned potentials proposed, and r²SCAN+rVV10, optB88-vdW and RPBE are single points on those structures. optB88-vdW is close kin to rev-vdW-DF2, so their agreement shows little, and RPBE has no dispersion, so it binds large fragments too weakly. A star marks what is adsorbed. Each fragment is alone in its cell on a clean face, where a film that grows is crowded and rough. Energies are electronic, with no zero-point energy unless they say so. The slab is Rh80, with its lowest 48 atoms held, in a cell of 1.16 nm² by 27.5 Å, with a dipole correction. Its k-mesh is 2×2 shifted for structures and 3×3 for energies, which are extrapolated from a Gaussian smearing of 0.2 eV. Each energy had a search for lower electronic states. rev-vdW-DF2's also tested for a magnet, and the other methods have spin only where it found one. Free molecules and solids were relaxed in rev-vdW-DF2 too, in cells and meshes of their own, and each method has one cutoff for them and the slab. Atoms count as bonded within 1.22 times the sum of their covalent radii plus 0.1 Å, and hollows of different stacking aren't told apart. Wavenumbers are with the slab held still, so by the reduced mass the stretch of a bond to one of its atoms is too low, by up to about half where that atom is much the lighter.", "search": "The learned potential PET-MAD relaxed 112 starts, which were made by docking it at random sites. It then tried 96 changes to the lowest. Another learned potential relaxed 144 more starts. DFT relaxed 5 of the proposed structures.", "known_errors": ["Against 9 binding energies of H, O and small molecules on Ru, Rh and Ir, derived from measurements, the mean absolute error was 0.33 eV (29% of the mean size) in rev-vdW-DF2, 0.49 (43%) in r²SCAN+rVV10, 0.33 (29%) in optB88-vdW and 0.29 (25%) in RPBE. In rev-vdW-DF2, all of them were too strong. RPBE's error is mostly that of NH₃ and two alkanes, which it binds too weakly or not at all. In rev-vdW-DF2, 7 differences between them of over 0.2 eV (0.61 on average) were 25% off, and 100% had the right sign. So rev-vdW-DF2 missed our pass mark (0.2 eV and 25%, with differences under 50% off and 85% right in sign). Trends between faces are barely tested. No measured case had a halogen, a precursor or a large ligand, or was on Mo or a compound.", "In all 26 whole reactions that were checked against tabulated enthalpies (of metal halides, carbonyls and RuO₄), all four methods put the way from the gaseous precursor to the film too far uphill, by a mean 1.6 to 1.9 eV a molecule (47% to 57% of the mean size). Their spread doesn't show this error, and how it's shared among the steps is unknown.", "A random 75 early fragments were searched again, about three times as hard and from another seed. In rev-vdW-DF2 that found a state over 0.1 eV lower (3% of a mean formation energy) in 6 of them, by at most 0.8 eV. The larger ones among them had had about 50 to 65 starts on PET-MAD, where later ones have 112."], "first_starts_that_became_something_else_on_PET-MAD": {"Al(CH3)* + 2 CH3* + Cl*": 72, "AlCl* + 3 CH3*": 10, "Al(CH3)Cl* + 2 CH3*": 6, "Al(CH3)2Cl* + CH3*": 6, "others": 3}, "formation_energy_eV": {"reaction": "Al(solid) + 3 CH4(g) + HCl(g) → Al(CH3)3Cl* + 2 H2(g)", "rev-vdW-DF2": -0.42, "r²SCAN+rVV10": -0.66, "optB88-vdW": -0.73, "RPBE": 1.06, "range": "1.79 eV, 249% of their mean size (0.31 eV without RPBE)", "signs": "differ, but only by RPBE's"}, "in_rev-vdW-DF2": {"bonded": "C to 1 Rh; Cl to 1 Rh", "bonds_to_the_slab_Å": {"C2–Rh(s)": [2.09], "Cl14–Rh(s)": [2.46]}, "own_bonds_Å": {"Al1–C2": 2.47, "Al1–C6": 1.95, "Al1–C10": 1.95, "Al1–Cl14": 2.26}, "bader_charge_e": -0.19, "bader_charges_e": {"Al1": 2.27, "C2": -0.3, "C6": -0.72, "C10": -0.74, "Cl14": -0.7}, "work_function_eV": {"clean": 5.37, "with_it": 4.79}, "d_band_centre_of_the_bonded_atoms_when_clean_eV": -1.69, "largest_move_of_a_slab_atom_Å": 0.09, "wavenumbers_cm-1": "31 35 39 49 88 101 105 112 141 144 162 168 180 203 336 460 559 585 616 629 673 697 704 797 966 1182 1188 1371 1373 1376 1385 1401 1404 2832 2845 2935 2945 2954 2999 3005 3017 3022", "poses_and_their_eV_above_it_on_the_structures_mesh": [["C to 1 Rh; Cl to 1 Rh", 0.0], ["C to 1 Rh; Cl to 2 Rh", 0.01], ["C to 1 Rh; H to 1 Rh; Cl to 2 Rh", 0.03], ["H to 1 Rh; C to 1 Rh; Cl to 2 Rh", 0.1]], "structure_Å": "Al1 0.00 0.00 3.64; C2 -1.77 -0.86 2.14; H3 -2.62 -1.25 2.71; H4 -1.68 0.24 2.30; H5 -0.87 -1.47 2.34; C6 -1.06 0.41 5.23; H7 -1.49 -0.50 5.66; H8 -0.43 0.88 6.00; H9 -1.88 1.10 5.01; C10 1.48 -1.27 3.46; H11 1.23 -2.27 3.84; H12 1.80 -1.39 2.40; H13 2.36 -0.90 4.01; Cl14 0.47 1.90 2.52; Rh(s) -2.00 -1.04 0.07; Rh(s) 0.71 1.65 0.09"}, "run_times": ["a search for a fragment's poses with the learned potential PET-MAD (94 atoms): 1,187 s on 16 vCPUs (AMD EPYC).", "relaxations with a learned potential, and not DFT (94 atoms): 30 s on one shared H100.", "rev-vdW-DF2 relaxation of a slab, 6 runs (80 to 94 atoms): 67 to 964 s each on 16 vCPUs (AMD EPYC, Intel Xeon).", "rev-vdW-DF2 single point on a slab, with a search for lower electronic states, 4 runs (80 to 94 atoms): 27 to 1,770 s each on 16 vCPUs (AMD EPYC, Intel Xeon).", "r²SCAN+rVV10 single point on a slab, with a search for lower electronic states, 2 runs (80 to 94 atoms): 194 to 380 s each on 16 vCPUs (AMD EPYC, Intel Xeon).", "optB88-vdW single point on a slab, with a search for lower electronic states, 2 runs (80 to 94 atoms): 53 to 110 s each on 16 vCPUs (AMD EPYC).", "RPBE single point on a slab, with a search for lower electronic states, 2 runs (80 to 94 atoms): 59 to 202 s each on 16 vCPUs (AMD EPYC, Intel Xeon).", "rev-vdW-DF2 force constants of an adsorbate by finite differences in the DFT code, 3 runs (94 atoms): 799 to 1,312 s each on 16 vCPUs (AMD EPYC)."]}